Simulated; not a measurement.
{"formula": "Nb2PtBe2", "space_group": "P4/mbm", "property": "optical response and colour of a metal", "method": {"name": "r²SCAN", "program": "dft", "known_error": "In our tests on 21 metals, its reflectance near 633 nm missed the measured one by 4 percentage points in the median, but by 19 to 28 in copper, TiN and AuAl₂, and in an earlier test by 38 in VN."}, "notes": ["The spectrum is that of independent particles, without local fields or spin–orbit coupling. The free electrons' damping isn't calculated, but taken as 0.1 eV. The transitions between bands are smeared by 0.1 eV, and their lifetimes, which would smooth peaks and dips, are left out.", "A reflectance is a flat surface's at normal incidence, and the colour is that of its mirror reflection in daylight. They and ε are means over polarisations. The film is free-standing and has that mean ε, and the sunlight is AM1.5G. The sphere is far smaller than the wavelength, and a value for a range is a mean over photon energy.", "The lowest plasmon is taken as the first energy at which ε₁ rises through zero with an ε₂ under 2, or under 5 if that zero is sharp. The strongest peak of energy loss can lie far higher."], "structure": {"cell": {"a": 6.024, "c": 3.681}, "sites": [["Nb", "4g", 0.1704, 0.6704, 0], ["Pt", "2b", 0, 0, 0.5], ["Be", "4h", 0.3719, 0.8719, 0.5]], "relaxed_in": "r²SCAN", "starting_structure": "a calculated one from the Open Quantum Materials Database"}, "values": {"unscreened_plasma_energy_of_free_electrons_eV": 3.0, "least_unscreened_plasma_energy_over_polarisations_eV": 2.63, "polarisation_of_plasmon_and_onset": "along c", "lowest_plasmon_eV": 6.61, "interband_onset_eV": null, "reflectance_percent": {"450 nm": 58, "550 nm": 55, "633 nm": 56, "650 nm": 56}, "permittivity_at_633_nm": {"ε1": 5.3, "ε2": 28}, "interband_ε2": {"0.5 eV": 53, "0.75 eV": 44, "1 eV": 33, "1.25 eV": 31, "1.5 eV": 29, "2 eV": 28, "3 eV": 17, "5 eV": 11}, "colour_CIELAB": {"L*": 79, "a*": 0, "b*": -2, "C*": 2}, "sunlight_absorbed_by_an_opaque_piece_percent": 43, "daylight_through_a_10_nm_film_percent": 17, "width_of_hyperbolic_range_eV": 0.0, "absorption_of_a_small_sphere_in_water_um2_per_um3": {"400 to 700 nm": 11, "700 to 1350 nm": 4.0}, "mean_interband_ε2_from_800_to_2500_nm": 37}, "ground_state": {"method": "r²SCAN", "program": "dft", "energy_above_hull_meV_per_atom": 0, "magnetic_order": "none"}, "notes_on_the_results": {"notes": ["The free electrons' plasma energy is 3.00 eV (2.6 across c and 3.6 along c). The plasmon is given for light polarised along c, where the crystal conducts best. That polarisation's ε₁ first rises through zero at 1.14 eV, but with an ε₂ of 24 that is too damped to count as a plasmon. The lowest zero that is sharp, or has little loss, is the plasmon at 6.61 eV. By axis, the lowest plasmons are: none under 8 eV (a zero at 0.35 eV is too damped) across c and 6.61 eV (a zero at 1.14 eV is too damped) along c.", "For light polarised along c, the ε₂ of the transitions between bands is already over 1 at 0.3 eV, the lowest energy that is looked at, so no onset is given. A clear window, in which it stays under 1 just above the plasmon, is looked for only where the plasmon lies under 5 eV.", "At 633 nm, by axis, ε is 4.9 + 33i across c and 6.0 + 18i along c. Depending on the polarisation, it reflects 60% across c and 48% along c, a contrast of 12 points.", "The absorption of a small sphere of it in water has no strong, clear peak between 0.5 and 5 eV, but rises to 48 μm² per μm³ by 5 eV. The sphere's plasmon needs ε₁ near −3.5 and a small ε₂.", "From 0.35 eV to 1.13 eV, ε₁ is negative for one polarisation and positive for another, and that is the widest of several such stretches. But to count as hyperbolic it has to be larger in size than ε₂ in both, and no such range is 0.05 eV wide. Within that stretch it comes nearest at 0.80 eV, where ε is 14 + 40i across c and −14 + 44i along c."]}, "run_times": {"this_property": ["r²SCAN single point with independent-particle optics (10 atoms, 400 k-points, 200-point k-mesh for the optics, 123 bands, k·p interpolation between the k-points): 67 s on 4 vCPUs (Intel Xeon)."]}}